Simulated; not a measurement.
{"formula": "Y2MgZn2", "space_group": "Cmmm", "property": "electric field gradients and quadrupole couplings", "method": {"name": "r²SCAN", "program": "dft", "known_error": "In our tests on 74 crystals, 83 quadrupole couplings of various elements lay typically 10% from the measured ones, and within 25% four times in five, though small ones can be far off."}, "notes": ["The gradients are for atoms at rest. Vzz is the tensor's principal value of largest size. A coupling is the size of eQVzz/h, for the isotope's tabulated quadrupole moment Q (Stone, IAEA, INDC(NDS)-0833, 2021)."], "caution": "Some of these results are doubtful; see the notes after them.", "values": {"sites": {"Y": {"Vzz_1e21_V_per_m2": -2.5, "asymmetry": 0.9}, "Mg": {"Vzz_1e21_V_per_m2": -0.84, "asymmetry": 0.84, "isotope": "25Mg", "quadrupole_coupling_size_MHz": 4.04, "highest_NQR_line_MHz": 1.1}, "Zn": {"Vzz_1e21_V_per_m2": 5.83, "asymmetry": 0.62, "Vzz_axis": "along c", "isotope": "67Zn", "quadrupole_coupling_size_MHz": 17.2, "highest_NQR_line_MHz": 4.84}}}, "structure": {"cell": {"a": 4.399, "b": 14.374, "c": 3.674}, "sites": [["Y", "4i", 0, 0.1301, 0], ["Mg", "2c", 0.5, 0, 0.5], ["Zn", "4j", 0, 0.2979, 0.5]], "relaxed_in": "r²SCAN", "starting_structure": "a calculated one from the Alexandria database"}, "ground_state": {"method": "r²SCAN", "program": "dft", "energy_above_hull_meV_per_atom": 30, "magnetic_order": "none"}, "notes_on_the_results": {"notes": ["At Y and Mg, a coarser mesh of k-points may change the gradient by up to a quarter, or by 0.04 × 10²¹ V/m² where it is small.", "Where the asymmetry is near 1, Vzz's sign and axis say little.", "The remaining notes are on the crystal's structure and ground state.", "Another structure of this formula, one from Alexandria in space group P4/mbm, lies 25 meV per atom below the crystal."]}, "run_times": {"this_property": ["r²SCAN single point with electric field gradients (5 atoms, 3,528 k-points): 9 s on 16 vCPUs (AMD EPYC).", "r²SCAN single point with electric field gradients (5 atoms, 1,728 k-points): 35 s on 4 vCPUs (Intel Xeon).", "Together these used 4.7 vCPU-minutes."]}}